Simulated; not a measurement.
{"formula": "MnGeOTe", "space_group": "P2_1/m", "property": "band gap and magnetic moments under pressure", "method": {"name": "r²SCAN, from cells of slightly less and more volume with the shape and atoms relaxed, at 0 K", "program": "dft", "known_error": "In our tests of r²SCAN on nine mostly stiff crystals without moments, the gap's dE/d ln V was on average 1.0 eV from the measured one and its dE/dP 7 meV per GPa, though a soft crystal's error per GPa can be many times that, and those tests say nothing of a magnet's slopes."}, "notes": ["The slopes leave out spin–orbit coupling, which can change them.", "The remaining notes are on the crystal's structure and ground state.", "r²SCAN can choose the wrong magnetic order, or give one to a crystal that really has none."], "caution": "Some of these results are doubtful; see the notes after them.", "structure": {"cell": {"a": 4.084, "b": 3.831, "c": 9.794, "beta": 90.52}, "sites": [["Mn", "2e", 0.2202, 0.25, 0.1213], ["Ge", "2e", 0.1775, 0.25, 0.4048], ["O", "2e", 0.7887, 0.25, 0.5057], ["Te", "2e", 0.2698, 0.25, 0.8368]], "relaxed_in": "r²SCAN", "starting_structure": "a calculated one from the Open Quantum Materials Database"}, "values": {"gap_slope_with_pressure_meV_per_GPa": 19.2, "gap_slope_with_log_volume_eV": -0.68, "least_direct_gap_slope_with_log_volume_eV": -0.3, "log_moment_slope_with_log_volume": 0.21, "hydrostatic_bulk_modulus_GPa": 35.5}, "ground_state": {"method": "r²SCAN", "program": "dft", "energy_above_hull_meV_per_atom": 256, "band_gap_eV": 0.86, "band_gap_with_spin_orbit_eV": 0.84, "magnetic_order": "antiferromagnetic"}, "notes_on_the_results": {"notes": ["With 2% less and more volume (steps of 0.02 in ln V), and the shape and atoms relaxed, in the same magnetic order, the pressure changes by +0.73 and −0.69 GPa, which is a bulk modulus of 35.5 GPa. Each 1% of volume changes a by 0.37%, b by 0.15% and c by 0.47%, and the angles too.", "The r²SCAN gap changes by +15 meV when squeezed and by −12 meV when stretched, so dE/d ln V is −0.68 eV and dE/dP is 19.2 meV per GPa.", "The least direct gap changes by +8 meV when squeezed and by −4 meV when stretched, so its dE/d ln V is −0.30 eV and its dE/dP is 8.4 meV per GPa. The two sides differ, so that slope is rough.", "The integral of the spin density's size, which is 1.15 μB per atom, changes by −0.44% when squeezed and by +0.42% when stretched, so d ln m/d ln V is 0.21.", "Its elastic constants didn't settle whether the structure is mechanically stable, and these results are for it with its symmetry kept.", "A slope of under 1 eV in the volume is within the method's error, so even its sign is unsure.", "The remaining notes are on the crystal's structure and ground state.", "The crystal's relaxation began in space group P4/nmm with 8 atoms in the primitive cell, and didn't keep that symmetry.", "Another structure of this formula, one from OQMD in space group Pbca, lies 110 meV per atom below the crystal.", "Without a U, the gap in r²SCAN of a compound with moments on an open d shell can be several times too narrow."]}, "run_times": {"this_property": ["r²SCAN relaxation in a fixed cell, 9 runs (16 atoms, 120 k-points, spin-polarised): from 20 s (3 steps) to 95 s (5 steps) on 16 vCPUs (Intel Xeon), summing to 6.5 min.", "r²SCAN single point with band energies, 3 runs (16 atoms, 120 k-points, bands at 50 k-points, spin-polarised): 31 to 78 s each on 16 vCPUs (Intel Xeon), summing to 3.1 min.", "Together these used 2.6 vCPU-hours."]}}